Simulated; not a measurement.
{"molecule": "MnCp(CO)(NH3)", "what": "The cross section and rate for the ionisation of ammine(carbonyl)(cyclopentadienyl)manganese by electrons, with its polarisability, in the gas", "formula": "C6H8MnNO", "ligands": {"Cp": "cyclopentadienyl", "CO": "carbonyl", "NH3": "ammine"}, "about": "Each species is calculated as one molecule in vacuum, in its lowest form found. Molecules are chosen to fill series, and some have never been made.", "series": ["The ions of MCp(CO)(NH3), in the gas", "The ions of MnCp(CO)L (L neutral), in the gas"], "method": {"structure": "The lowest form found of the neutral, a triplet, from starts that the learned potential OrbMol-v2 proposed. It was relaxed in ωB97X-D3(BJ), in PySCF.", "cross_section": "The binary-encounter-Bethe (BEB) model of Kim and Rudd (Phys. Rev. A 50, 3954), a formula with no fitted constant, on the binding and kinetic energies of Hartree–Fock orbitals from PySCF 2.15.1. Those are in def2-TZVP. The level with the largest share (95%) of the orbital that ωB97X-D3(BJ)'s ion lacks is moved to ωB97M-V's vertical ionisation energy, as is any that lies above that, and the others keep Hartree–Fock's energies, which are often too deep. The rates depend strongly on those levels, so they're rougher than the peak. It's the total over all the ions that a collision gives, but leaves out excitation followed by autoionisation. Orbitals of like energies are listed together. Atoms beyond Ne have that basis uncontracted, and SBKJC core potentials, after Huo and Kim (Chem. Phys. Lett. 319, 576). Ionisation from those cores is left out.", "on_G₀W₀'s_levels": "The same sum, on ωB97X-D3(BJ)'s orbitals in that basis, with their binding energies from PySCF's G₀W₀ (density-fitted, by analytic continuation), and with no level moved. Each estimates a band of the photoelectron spectrum, without spin–orbit coupling, though beyond about 20 eV a real band often breaks up into satellites. Levels that DFT puts deeper than 40 eV only keep DFT's energies, and are marked so. A level's make-up is Löwdin's, in the free atoms' orbitals. Each spin has levels of its own, which only roughly stand for the ion's multiplets.", "dipole_and_polarisability": "ωB97M-V without its VV10 term, in PySCF, with all electrons in x2c-TZVPPall and diffuse functions. The polarisability is the electronic part alone, from the dipole in small static fields."}, "checks_against_measurements": ["On 1 measured peak cross section of a transition metal's compound, BEB on Hartree–Fock's levels is off by 0.30 Å² (2.0%), but that is too few to judge. BEB on G₀W₀'s levels is off by 9.7%.", "The rates, and the cross sections away from the peak, aren't checked.", "On 23 measured first photoelectron bands of transition metals' compounds (mostly closed shells), G₀W₀ is off by a mean of 0.25 eV (2.6%) and at most 0.7 eV, which passes the limit of 5% that was set beforehand. Their deeper levels aren't checked.", "On 16 measured polarisabilities (of hydrides, halides, three metallocenes and OsO4), ωB97M-V is off by a mean of 0.31 Å³ (3.6%), which passes the limit of 6% that was set beforehand, as do its trends. It had no case like this one, so this counts as unchecked."], "doubts": ["Some of these results are doubtful; see the notes after them."], "vertical_ionisation_energy_eV": {"ωB97M-V": 5.91, "PBE0-D3(BJ)": 5.9, "r²SCAN-D4": 6.04, "B2GP-PLYP-D3(BJ)": 5.58}, "Hartree–Fock_orbitals_[binding_eV,kinetic_eV,electrons]": [[5.7, 60.6, 1, "moved to the ionisation energy"], [6.4, 80.5, 1, "moved to the ionisation energy"], [8.3, 43.2, 1], [9.2, 35.4, 2], [9.3, 33.2, 1], [12.5, 66.4, 1], [12.8, 67.9, 1], [13.2, 69.6, 1], [14.0, 66.2, 1], [14.2, 36.1, 3], [14.3, 49.7, 2], [14.5, 73.4, 1], [14.5, 82.7, 1], [14.7, 45.5, 1], [14.9, 137.6, 1], [15.0, 50.9, 1], [15.1, 37.7, 3], [15.7, 52.8, 1], [16.0, 132.6, 1], [16.1, 43.1, 1], [16.2, 108.9, 1], [16.4, 83.9, 1], [18.3, 65.9, 1], [19.2, 31.5, 2], [19.4, 37.6, 4], [19.8, 55.5, 1], [20.1, 36.8, 4], [26.2, 41.5, 4], [32.0, 38.4, 2], [33.4, 49.4, 2], [36.6, 74.7, 1], [37.7, 77.4, 1], [61.6, 92.5, 2], [63.6, 91.9, 1], [70.9, 94.4, 1], [72.6, 94.9, 2], [100.8, 50.6, 1], [109.0, 51.3, 1], [305.7, 435.9, 12], [425.1, 601.8, 2], [558.3, 794.4, 2]], "BEB_cross_section_Å²": {"8 eV": 0.533, "10 eV": 1.31, "12 eV": 2.32, "15 eV": 3.85, "20 eV": 7.38, "30 eV": 13.2, "50 eV": 18.5, "70 eV": 20.0, "100 eV": 19.9, "200 eV": 16.4, "500 eV": 9.98, "1000 eV": 6.15}, "its_peak": {"eV": 82, "Å²": 20.1}, "BEB_rate_coefficient_for_Maxwellian_electrons_m³_per_s": {"kT = 2 eV": {"value": 1.6e-15, "with_the_methods'_highest_and_lowest_ionisation_energies": [1.5e-15, 1.8e-15]}, "kT = 3 eV": {"value": 7.4e-15, "with_the_methods'_highest_and_lowest_ionisation_energies": [7.1e-15, 8e-15]}, "kT = 5 eV": {"value": 3.3e-14, "with_the_methods'_highest_and_lowest_ionisation_energies": [3.2e-14, 3.5e-14]}, "kT = 10 eV": {"value": 1.4e-13, "with_the_methods'_highest_and_lowest_ionisation_energies": [1.4e-13, 1.5e-13]}}, "on_G₀W₀'s_levels": {"G₀W₀_levels_[binding_eV,kinetic_eV,electrons,make-up]": [[5.8, 106.0, 1, "64% Mn 3d, 20% C 2p"], [6.0, 120.2, 1, "74% Mn 3d"], [6.5, 92.1, 1, "52% C 2p, 39% Mn 3d"], [7.3, 137.9, 2, "82% Mn 3d"], [7.6, 145.8, 1, "87% Mn 3d"], [8.6, 38.8, 2, "87% C 2p"], [8.7, 48.5, 1, "79% C 2p"], [9.2, 94.7, 1, "51% Mn 3d, 46% C 2p"], [12.5, 41.7, 3, "67% C 2p"], [12.7, 37.2, 3, "78% C 2p"], [12.9, 45.9, 2, "50% N 2p, 26% C 2p"], [13.5, 35.6, 1, "69% C 2p, 26% H 1s"], [13.5, 41.1, 3, "56% C 2p, 20% H 1s"], [13.7, 52.0, 4, "59% O 2p, 32% C 2p"], [14.0, 41.5, 2, "42% C 2p"], [16.9, 62.7, 1, "39% O 2p, 22% C 2s"], [17.1, 52.3, 1, "27% O 2p"], [17.2, 30.1, 1, "50% C 2p, 27% H 1s"], [17.2, 37.9, 1, "42% C 2p, 21% H 1s"], [17.7, 36.5, 4, "43% C 2p, 24% H 1s"], [18.0, 38.0, 4, "56% N 2p, 29% H 1s"], [22.1, 42.2, 4, "55% C 2s, 30% C 2p"], [26.5, 39.1, 2, "63% C 2s, 24% C 2p"], [29.2, 50.2, 2, "60% N 2s, 35% H 1s"], [32.3, 77.4, 2, "58% O 2s"], [54.6, 92.4, 2, "99% Mn 3p", "DFT's"], [55.6, 91.9, 1, "98% Mn 3p", "DFT's"], [57.8, 93.3, 3, "99% Mn 3p", "DFT's"], [87.7, 50.4, 1, "96% Mn 3s", "DFT's"], [90.3, 50.7, 1, "96% Mn 3s", "DFT's"], [279.6, 435.4, 12, "99% C 1s", "DFT's"], [393.6, 601.4, 2, "100% N 1s", "DFT's"], [523.1, 793.7, 2, "100% O 1s", "DFT's"]], "BEB_cross_section_Å²": {"8 eV": 0.549, "10 eV": 1.63, "12 eV": 2.81, "15 eV": 5.23, "20 eV": 9.87, "30 eV": 16.8, "50 eV": 22.8, "70 eV": 24.3, "100 eV": 24.0, "200 eV": 19.7, "500 eV": 12.0, "1000 eV": 7.37}, "its_peak": {"eV": 78, "Å²": 24.4}, "BEB_rate_coefficient_for_Maxwellian_electrons_m³_per_s": {"kT = 2 eV": 1.9e-15, "kT = 3 eV": 9.3e-15, "kT = 5 eV": 4.3e-14, "kT = 10 eV": 1.8e-13}, "agreement": "Its first level, at 5.84 eV, is 1% below ωB97M-V's vertical ionisation energy. Its peak is 21% above that on Hartree–Fock's levels, and its rate at kT = 3 eV is 25% above theirs."}, "in_ωB97M-V": {"dipole_moment_D": 5.59, "mean_polarisability_Å³": 16.4}, "atoms_in_ωB97X-D3(BJ)_Å": "Mn 0.000 0.000 0.000; C -1.524 -1.482 0.466; C -0.271 -2.147 0.227; C 0.637 -1.737 1.236; C -0.030 -0.800 2.077; C -1.374 -0.674 1.622; H -2.435 -1.616 -0.116; H -0.077 -2.868 -0.566; H 1.675 -2.059 1.336; H 0.397 -0.309 2.953; H -2.143 -0.039 2.065; C -0.284 0.169 -1.744; O -0.517 0.195 -2.885; N 1.064 1.777 0.327; H 0.497 2.571 0.044; H 1.358 1.928 1.286; H 1.892 1.790 -0.261", "notes_on_the_results": {"doubts": ["The quintet of MnCp(CO)(NH3) lies too close to its triplet to be sure of its spin.", "The methods disagree on the spin of MnCp(CO)(NH3): the singlet is lower in B2GP-PLYP-D3(BJ), by up to 0.38 eV. The relaxed MnCp(CO)(NH3) is taken as the triplet in every method.", "In the reference determinant of B2GP-PLYP-D3(BJ), MnCp(CO)(NH3) is a mixture of spins (⟨S²⟩ is 2.57, against 2.00 for a pure triplet), which makes B2GP-PLYP-D3(BJ) less sure.", "In r²SCAN-D4, MnCp(CO)(NH3)⁺ at the neutral's structure slid away from the electronic state that it started in."]}, "run_times": ["ωB97X-D3(BJ) relaxations of a neutral species, with its vibrations, and its single points in four functionals and with spin–orbit coupling, and its ions at that structure, its Hartree–Fock orbitals and its dipole in small fields, in PySCF (17 atoms): 4,054 s on 8 vCPUs (AMD EPYC).", "ωB97X-D3(BJ) single points of a neutral and its cation, with the neutral's Hartree–Fock orbitals and G0W0 levels, in PySCF (17 atoms): 500 s on 8 vCPUs (AMD EPYC)."]}